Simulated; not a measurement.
{"formula": "CaCuZnGe2", "space_group": "I-4m2", "property": "optical response and colour of a metal", "method": {"name": "r²SCAN", "program": "dft", "known_error": "In our tests on 21 metals, its reflectance near 633 nm missed the measured one by 4 percentage points in the median, but by 19 to 28 in copper, TiN and AuAl₂, and in an earlier test by 38 in VN."}, "notes": ["The spectrum is that of independent particles, without local fields or spin–orbit coupling. The free electrons' damping isn't calculated, but taken as 0.1 eV. The transitions between bands are smeared by 0.1 eV, and their lifetimes, which would smooth peaks and dips, are left out.", "A reflectance is a flat surface's at normal incidence, and the colour is that of its mirror reflection in daylight. They and ε are means over polarisations. The film is free-standing and has that mean ε, and the sunlight is AM1.5G. The sphere is far smaller than the wavelength, and a value for a range is a mean over photon energy. The dip is the lowest clear local minimum from 390 to 750 nm, and its place is only rough.", "r²SCAN puts the filled d bands of Cu too high, so any transitions from them begin too low, in a true metal by some tenths of an eV.", "The lowest plasmon is taken as the first energy at which ε₁ rises through zero with an ε₂ under 2, or under 5 if that zero is sharp. The strongest peak of energy loss can lie far higher. Over 8 eV ε₁ often grazes zero, so the plasmon can be many eV wide, and another zero could have counted. Its energy hasn't been tested against measurement."], "structure": {"cell": {"a": 4.133, "c": 10.55}, "sites": [["Ca", "2a", 0, 0, 0], ["Cu", "2c", 0, 0.5, 0.25], ["Zn", "2d", 0, 0.5, 0.75], ["Ge", "4e", 0, 0, 0.3831]], "relaxed_in": "r²SCAN", "starting_structure": "a calculated one from the Alexandria database"}, "values": {"unscreened_plasma_energy_of_free_electrons_eV": 4.88, "least_unscreened_plasma_energy_over_polarisations_eV": 4.21, "polarisation_of_plasmon_and_onset": "across c", "lowest_plasmon_eV": 14.68, "interband_onset_eV": null, "reflectance_percent": {"450 nm": 48, "550 nm": 43, "633 nm": 43, "650 nm": 43}, "permittivity_at_633_nm": {"ε1": 2.0, "ε2": 17}, "dip_in_reflectance": {"wavelength_nm": 580, "reflectance_percent": 42}, "interband_ε2": {"0.5 eV": 8.1, "0.75 eV": 8.9, "1 eV": 9.7, "1.25 eV": 10, "1.5 eV": 21, "2 eV": 16, "3 eV": 19, "5 eV": 8.8}, "colour_CIELAB": {"L*": 72, "a*": 1, "b*": -5, "C*": 6}, "sunlight_absorbed_by_an_opaque_piece_percent": 49, "daylight_through_a_10_nm_film_percent": 31, "width_of_hyperbolic_range_eV": 0.2, "absorption_of_a_small_sphere_in_water_um2_per_um3": {"400 to 700 nm": 11, "700 to 1350 nm": 9.0}, "mean_interband_ε2_from_800_to_2500_nm": 11}, "ground_state": {"method": "r²SCAN", "program": "dft", "energy_above_hull_meV_per_atom": 0, "magnetic_order": "none"}, "notes_on_the_results": {"notes": ["The free electrons' plasma energy is 4.88 eV (5.2 across c and 4.2 along c). The plasmon is given for light polarised across c, where the crystal conducts best. That polarisation's ε₁ first rises through zero at 1.36 eV, but with an ε₂ of 7.4 that is too damped to count as a plasmon. The lowest zero that is sharp, or has little loss, is the plasmon at 14.68 eV.", "Up to 8 eV, the mean ε₂ of the transitions between bands has local peaks of 22 at 1.6 eV and 19 at 3.0 eV. For light polarised across c, the ε₂ of the transitions between bands is already over 1 at 0.3 eV, the lowest energy that is looked at, so no onset is given. A clear window, in which it stays under 1 just above the plasmon, is looked for only where the plasmon lies under 5 eV.", "At 633 nm, by axis, ε is 5.0 + 7.8i across c and −4.1 + 36i along c. Depending on the polarisation, it reflects 32% across c and 65% along c, a contrast of 33 points.", "Between 0.5 and 5 eV, a small sphere of it in water absorbs with its most prominent peak at 1.28 eV, where its cross-section for each volume is 13 μm² per μm³ and ε is −2.7 + 7.3i for the polarisation that absorbs most. By 5 eV that cross-section has risen further, to 61. The sphere's plasmon needs ε₁ near −3.5 and a small ε₂.", "From 0.93 eV to 1.13 eV the crystal is hyperbolic: ε₁ is negative for one polarisation and positive for another, and in both larger in size than ε₂. The loss matters least at 1.07 eV, where ε is −11 + 8.8i across c and 20 + 17i along c. Its lower end is set by the positive ε₁, and just beyond it ε is 15 + 15i along c. Its upper end is set by the negative ε₁, and just beyond it ε is −7.8 + 8.1i across c."]}, "run_times": {"this_property": ["r²SCAN single point with independent-particle optics (5 atoms, 800 k-points, 33 empty bands, k·p interpolation between the k-points): 6.5 min on 4 vCPUs (AMD EPYC)."]}}